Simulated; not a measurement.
{"material": "amorphous Al₁₃Te₈₇ oxide", "family": "optical oxide films and glasses", "design": {"base": "Te", "second": "Al", "second_percent": 13, "third": null, "third_percent": 0, "fourth": null, "fourth_percent": 0}, "nominal_atomic_percent": {"Al": 4.43, "O": 65.93, "Te": 29.64}, "method": "One cell of this glass, which learned potentials quenched from the melt and DFT then relaxed. One cell's values scatter about the glass's. Springs kept the hot anions from pairing. So fast a quench leaves more disorder than a real glass has, and the composition may really crystallise or unmix. VASP then calculated the cells in r²SCAN+rVV10 at one k-point, without spin. A cell counts as relaxed if no force is over 0.15 eV/Å. A learned potential proposes how the ions follow a strain or a field, and directions in which it slides are pinned. That can leave one cell's modulus a fifth too high. The moduli are Voigt's averages, an upper bound. Neighbours are counted within 1.32 times the cation's usual distance to its three nearest anions, and their means are over the cations. The mean bond length averages each kind of bond's median. The formation energy is from the elements' crystals and molecules, whose runs had their own cutoff and k-meshes, with no correction. The electrons' responses are plain r²SCAN's. The spectrum is of independent electrons on a finer mesh, with the empty bands raised by HSE06's shift. Tauc's line is fitted where α is 30,000 to 200,000 per cm, and no gap is given where it ends well below the cells' lowest transitions. The index is at 633 nm, from ε∞ in a finite field, with that spectrum's dispersion.", "check_against_measurements": {"summary": "Against measurements on dense films and bulk glasses of oxides and oxynitrides, this method's mean error, and its root-mean-square error in a change, were: density 1% low and 5% (45 cases); Young's modulus 18% low and 21% (29 cases); index 1% high and 3% (34 cases); dielectric constant κ 3% low and 37% (76 cases); Tauc gap 13% low and 23% (31 cases, and 1 with no value). Over amorphous materials of all sorts, they were 1% high and 2% for 50 bond lengths, and 1% high and 13% for 53 coordination numbers. No formation energy or thermal conductivity was compared.", "properties": {"density": {"bar": "met", "least_change_taken_as_resolved": "12%"}, "Young's modulus": {"bar": "missed, with an error in a change of 21% (23% among films), against a bar of 11% and 64% for predicting no change", "least_change_taken_as_resolved": "26%"}, "refractive index": {"bar": "missed, with an error in a change of 4.1% among films, against a bar of 3.5% and 19% for predicting no change", "least_change_taken_as_resolved": "7%"}, "dielectric constant κ": {"bar": "missed, with an error in a change of 37% (45% among films), against a bar of 15% and 90% for predicting no change", "least_change_taken_as_resolved": "57%"}, "Tauc gap": {"bar": "missed, with an error in a change of 23%, against a bar of 9% and 39% for predicting no change", "least_change_taken_as_resolved": "26%"}, "mean bond length": {"bar": "missed, with an error in a change of 2.7% among films, against a bar of 2% and 22% for predicting no change", "least_change_taken_as_resolved": "4%"}, "mean coordination number": {"bar": "missed, with an error in a change of 13% (15% among films), against a bar of 10% and 69% for predicting no change", "least_change_taken_as_resolved": "17%"}}}, "atoms_in_the_cell": {"Al": 4, "O": 66, "Te": 30}, "density_g_per_cm3": 5.4, "youngs_modulus_gpa": 49.058, "mean_coordination": 4.059, "mean_bond_length_angstrom": 1.931, "formation_energy_ev_per_atom": -1.295, "bulk_modulus_gpa": 32.471, "shear_modulus_gpa": 19.652, "failures": [], "structure_from_the_learned_potential": {"cubic_cell_side_angstrom": 11.351, "positions_angstrom": {"Al": [[10.914, 10.469, 8.288], [8.906, 5.569, 2.903], [4.625, 3.695, 5.49], [2.613, 7.657, 1.417]], "O": [[6.482, 8.711, 2.0], [1.496, 10.92, 8.892], [0.094, 8.818, 9.096], [0.416, 10.121, 6.565], [0.91, 10.258, 11.268], [5.611, 8.128, 5.147], [5.23, 7.307, 9.617], [1.308, 7.085, 4.782], [2.097, 10.784, 3.888], [8.825, 0.655, 2.788], [10.996, 0.941, 7.496], [10.661, 3.276, 5.076], [3.307, 5.946, 2.042], [3.377, 7.946, 3.483], [2.964, 1.923, 8.735], [8.804, 8.02, 9.687], [2.646, 9.563, 1.772], [2.384, 3.413, 0.466], [1.892, 7.67, 11.069], [6.639, 10.501, 6.85], [4.022, 2.31, 4.605], [7.982, 4.6, 4.005], [3.378, 7.359, 6.278], [11.184, 2.466, 0.718], [6.152, 4.647, 9.537], [7.741, 0.741, 9.845], [11.066, 9.75, 2.378], [3.456, 5.194, 9.248], [4.342, 7.956, 0.866], [0.538, 4.329, 10.083], [8.479, 2.155, 4.743], [10.929, 3.775, 7.702], [4.128, 3.888, 7.173], [9.797, 6.988, 6.029], [4.784, 0.817, 2.518], [8.701, 9.867, 0.369], [8.289, 9.137, 4.995], [4.966, 2.63, 11.176], [7.371, 7.919, 7.516], [1.493, 3.35, 3.341], [6.174, 5.002, 1.113], [6.331, 3.491, 5.801], [7.609, 2.972, 11.053], [8.419, 2.291, 7.394], [10.613, 5.709, 3.348], [10.862, 0.555, 4.569], [1.485, 5.72, 7.257], [10.41, 6.293, 10.81], [0.975, 7.3, 2.069], [1.874, 3.146, 6.087], [4.037, 5.168, 4.679], [6.636, 11.178, 4.118], [9.156, 4.354, 9.355], [2.611, 8.277, 8.408], [10.102, 11.09, 9.813], [8.222, 7.155, 3.458], [4.43, 3.553, 2.264], [8.961, 7.505, 1.182], [9.317, 9.931, 7.538], [6.108, 9.528, 10.727], [2.903, 0.705, 0.001], [5.205, 0.458, 9.807], [3.666, 10.014, 5.691], [3.618, 9.762, 10.128], [6.935, 0.393, 1.044], [8.904, 4.579, 1.453]], "Te": [[7.762, 4.874, 11.302], [0.917, 4.302, 4.88], [4.615, 6.412, 3.396], [4.293, 4.355, 0.472], [4.666, 10.833, 11.335], [6.251, 2.143, 9.755], [1.728, 1.216, 9.989], [8.174, 3.818, 5.735], [0.609, 4.118, 0.737], [10.695, 5.456, 9.019], [10.138, 8.211, 11.074], [6.771, 1.242, 2.718], [11.268, 7.526, 3.581], [7.95, 10.941, 5.595], [7.836, 9.427, 8.609], [2.391, 3.881, 7.979], [1.116, 10.782, 1.82], [10.03, 2.002, 3.528], [1.515, 7.56, 6.789], [5.1, 5.781, 8.492], [8.985, 0.366, 11.276], [3.796, 9.893, 3.681], [9.862, 2.443, 8.559], [8.02, 7.275, 5.684], [8.29, 8.897, 2.416], [3.315, 2.111, 2.88], [1.84, 9.135, 9.912], [4.719, 8.74, 6.669], [6.002, 7.783, 0.089], [0.872, 0.472, 5.975]]}}, "structure_relaxed_by_dft": {"cubic_cell_side_angstrom": 11.536, "positions_angstrom": {"Al": [[10.731, 10.558, 8.249], [9.151, 5.835, 2.833], [4.758, 3.764, 5.608], [2.93, 7.688, 1.505]], "O": [[6.713, 8.78, 2.124], [0.813, 11.395, 8.847], [11.088, 8.854, 8.821], [0.069, 10.568, 6.544], [0.385, 11.207, 11.493], [5.608, 7.347, 5.514], [5.168, 7.055, 10.171], [1.249, 7.846, 4.65], [2.969, 10.83, 3.711], [9.101, 1.084, 2.928], [10.324, 0.929, 7.513], [11.016, 3.769, 5.301], [3.768, 6.028, 2.094], [3.8, 8.073, 3.502], [2.505, 2.056, 8.639], [8.473, 8.312, 9.626], [2.377, 9.536, 1.11], [2.634, 3.344, 0.843], [2.558, 7.152, 11.334], [6.979, 11.391, 7.002], [4.386, 2.265, 4.769], [8.515, 4.529, 3.911], [3.061, 7.32, 6.214], [0.101, 2.337, 1.088], [6.391, 4.578, 9.694], [7.652, 0.666, 10.315], [11.46, 10.021, 2.406], [3.644, 4.712, 9.623], [4.546, 8.372, 0.973], [0.72, 4.324, 10.669], [8.842, 2.375, 5.166], [11.312, 3.339, 8.139], [4.288, 3.826, 7.31], [10.305, 8.056, 5.61], [5.107, 0.786, 2.58], [8.721, 9.887, 0.596], [7.818, 9.417, 5.087], [5.172, 2.505, 11.534], [6.754, 8.584, 7.569], [1.366, 3.433, 3.319], [6.409, 5.012, 1.145], [6.508, 3.907, 5.681], [7.822, 3.015, 11.207], [8.342, 2.962, 7.684], [10.86, 5.955, 3.397], [11.18, 1.025, 4.673], [0.679, 5.999, 6.713], [10.622, 6.687, 10.592], [1.317, 7.229, 2.128], [2.072, 3.432, 5.998], [4.078, 5.143, 4.699], [6.939, 0.13, 4.264], [9.611, 4.436, 9.667], [2.282, 7.533, 8.663], [9.707, 10.769, 9.909], [8.317, 7.216, 3.902], [4.714, 3.478, 2.432], [9.041, 7.323, 1.574], [9.107, 9.994, 7.445], [6.12, 9.623, 10.804], [2.79, 0.537, 11.041], [5.184, 0.406, 9.786], [4.363, 9.819, 5.802], [3.621, 9.645, 9.89], [7.262, 0.36, 1.29], [9.154, 4.666, 1.435]], "Te": [[7.968, 4.91, 11.526], [1.111, 4.656, 4.85], [4.94, 6.423, 3.636], [4.453, 4.312, 0.699], [4.454, 10.855, 11.139], [6.31, 2.122, 10.048], [1.185, 1.084, 10.241], [8.347, 4.138, 5.797], [0.871, 3.989, 1.255], [11.311, 5.317, 9.4], [10.16, 8.623, 10.47], [7.105, 1.423, 2.841], [11.511, 7.79, 3.269], [8.279, 11.224, 5.698], [7.543, 9.932, 8.618], [2.49, 3.807, 8.015], [1.295, 10.994, 1.67], [10.25, 2.475, 3.763], [1.207, 7.775, 6.633], [5.108, 5.648, 8.906], [8.963, 0.198, 0.109], [4.539, 9.919, 3.865], [9.748, 2.562, 8.834], [8.517, 7.734, 5.769], [8.537, 8.937, 2.441], [3.689, 1.95, 3.072], [2.016, 8.527, 10.217], [4.65, 8.245, 6.874], [6.149, 7.96, 0.16], [0.423, 0.853, 6.462]]}}, "run_times": ["melt and quench on the learned potential PET-MAD-S 1.6 (with VASP's single points, to correct its pressure), 6 runs (97 to 102 atoms): 5,020 to 8,030 s each on 4 vCPUs (AMD EPYC, Intel Xeon).", "r²SCAN+rVV10 relaxation in VASP, 6 runs (97 to 102 atoms): 309 to 1,465 s each on 16 vCPUs (AMD EPYC, Intel Xeon).", "r²SCAN response to a field in VASP, 4 runs (97 to 102 atoms): 992 to 2,359 s each on 16 vCPUs (AMD EPYC, Intel Xeon).", "r²SCAN+rVV10 force constants in VASP, 4 runs (97 to 102 atoms): 324 to 596 s each on 16 vCPUs (AMD EPYC, Intel Xeon).", "r²SCAN+rVV10 elastic constants in VASP, 6 runs (97 to 102 atoms): 440 to 1,053 s each on 16 vCPUs (AMD EPYC, Intel Xeon).", "HSE06 levels in VASP, 4 runs (97 to 102 atoms): 136 to 215 s each on 16 vCPUs (AMD EPYC, Intel Xeon).", "r²SCAN optical spectrum in VASP, 4 runs (97 to 102 atoms): 352 to 910 s each on 16 vCPUs (AMD EPYC, Intel Xeon)."]}